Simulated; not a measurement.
{"material": "amorphous Hf₅₃Zr₂₇Ti₁₅Al₅ oxide", "family": "amorphous high-κ oxides", "design": {"base": "Hf", "second": "Zr", "second_percent": 27, "third": "Al", "third_percent": 5, "fourth": "Ti", "fourth_percent": 15, "nitrogen": 0}, "nominal_atomic_percent": {"Al": 1.68, "Hf": 17.82, "O": 66.39, "Ti": 5.04, "Zr": 9.08}, "method": "One cell of this glass, which learned potentials quenched from the melt and DFT then relaxed. One cell's values scatter about the glass's. Springs kept the hot anions from pairing. So fast a quench leaves more disorder than a real glass has, and the composition may really crystallise or unmix. VASP then calculated the cells in r²SCAN+rVV10 at one k-point, without spin. A cell counts as relaxed if no force is over 0.15 eV/Å. A learned potential proposes how the ions follow a strain or a field, and directions in which it slides are pinned. That can leave one cell's modulus a fifth too high. The moduli are Voigt's averages, an upper bound. Neighbours are counted within 1.32 times the cation's usual distance to its three nearest anions, and their means are over the cations. The mean bond length averages each kind of bond's median. The formation energy is from the elements' crystals and molecules, whose runs had their own cutoff and k-meshes, with no correction. The electrons' responses are plain r²SCAN's. The spectrum is of independent electrons on a finer mesh, with the empty bands raised by HSE06's shift. Tauc's line is fitted where α is 30,000 to 200,000 per cm, and no gap is given where it ends well below the cells' lowest transitions. The index is at 633 nm, from ε∞ in a finite field, with that spectrum's dispersion.", "check_against_measurements": {"summary": "Against measurements on dense films and bulk glasses of oxides and oxynitrides, this method's mean error, and its root-mean-square error in a change, were: density 1% low and 5% (45 cases); Young's modulus 18% low and 21% (29 cases); index 1% high and 3% (34 cases); dielectric constant κ 3% low and 37% (76 cases); Tauc gap 13% low and 23% (31 cases, and 1 with no value). Over amorphous materials of all sorts, they were 1% high and 2% for 50 bond lengths, and 1% high and 13% for 53 coordination numbers. No formation energy or thermal conductivity was compared.", "properties": {"density": {"bar": "met", "least_change_taken_as_resolved": "12%"}, "Young's modulus": {"bar": "missed, with an error in a change of 21% (23% among films), against a bar of 11% and 64% for predicting no change", "least_change_taken_as_resolved": "26%"}, "refractive index": {"bar": "missed, with an error in a change of 4.1% among films, against a bar of 3.5% and 19% for predicting no change", "least_change_taken_as_resolved": "7%"}, "dielectric constant κ": {"bar": "missed, with an error in a change of 37% (45% among films), against a bar of 15% and 90% for predicting no change", "least_change_taken_as_resolved": "57%"}, "Tauc gap": {"bar": "missed, with an error in a change of 23%, against a bar of 9% and 39% for predicting no change", "least_change_taken_as_resolved": "26%"}, "mean bond length": {"bar": "missed, with an error in a change of 2.7% among films, against a bar of 2% and 22% for predicting no change", "least_change_taken_as_resolved": "4%"}, "mean coordination number": {"bar": "missed, with an error in a change of 13% (15% among films), against a bar of 10% and 69% for predicting no change", "least_change_taken_as_resolved": "17%"}}}, "atoms_in_the_cell": {"Al": 2, "Hf": 18, "O": 67, "Ti": 5, "Zr": 9}, "density_g_per_cm3": 7.305, "youngs_modulus_gpa": 139.639, "mean_coordination": 6.118, "mean_bond_length_angstrom": 2.076, "formation_energy_ev_per_atom": -3.616, "static_dielectric_constant": 20.221, "refractive_index": 2.135, "tauc_gap_ev": 4.711, "bulk_modulus_gpa": 124.583, "shear_modulus_gpa": 53.168, "electronic_dielectric_constant": 4.405, "hse06_gap_between_levels_at_gamma_ev": 4.626, "failures": [], "structure_from_the_learned_potential": {"cubic_cell_side_angstrom": 10.741, "positions_angstrom": {"Al": [[5.571, 7.012, 0.389], [0.009, 5.909, 9.208]], "Hf": [[4.196, 4.776, 9.415], [0.036, 6.123, 6.005], [6.515, 10.263, 1.096], [5.301, 1.503, 9.271], [1.222, 1.885, 2.71], [3.387, 9.562, 5.774], [9.693, 3.466, 0.365], [9.821, 10.58, 1.368], [6.483, 3.53, 1.407], [8.764, 5.288, 3.185], [3.015, 4.953, 2.525], [1.902, 10.4, 10.517], [3.445, 6.348, 5.932], [5.802, 6.664, 3.676], [4.442, 1.734, 3.265], [0.79, 7.989, 3.517], [6.256, 0.374, 6.364], [8.893, 0.308, 9.16]], "O": [[6.943, 0.344, 8.467], [2.414, 8.716, 9.455], [7.841, 6.965, 4.094], [2.873, 5.063, 0.48], [6.433, 2.111, 3.076], [5.105, 1.893, 7.286], [2.373, 3.963, 9.085], [3.983, 5.604, 4.1], [1.818, 3.752, 3.605], [6.746, 5.191, 2.619], [5.493, 8.828, 0.029], [1.895, 6.749, 2.326], [10.677, 10.014, 10.212], [6.41, 1.383, 0.315], [9.067, 2.119, 8.196], [4.168, 6.873, 9.83], [4.343, 8.013, 4.602], [1.607, 7.312, 5.334], [7.341, 6.973, 0.255], [4.545, 6.966, 1.882], [4.219, 2.872, 10.326], [4.776, 0.008, 2.166], [8.745, 3.898, 4.62], [5.881, 3.793, 8.705], [4.592, 3.637, 2.275], [10.421, 6.259, 3.987], [8.02, 10.532, 2.479], [0.816, 3.262, 1.226], [4.774, 10.018, 7.267], [1.039, 6.074, 7.843], [4.8, 0.184, 4.869], [2.341, 9.354, 3.808], [1.805, 2.435, 6.85], [7.177, 2.351, 5.93], [1.666, 10.284, 6.397], [2.467, 1.433, 4.248], [3.982, 0.058, 9.696], [4.173, 5.063, 7.359], [8.265, 9.676, 0.044], [9.849, 1.764, 5.609], [0.52, 6.967, 10.502], [10.051, 1.261, 2.994], [7.695, 4.626, 7.266], [7.818, 3.846, 10.504], [9.606, 10.11, 7.599], [9.106, 6.976, 6.535], [4.362, 3.078, 5.062], [3.569, 7.936, 7.12], [9.496, 5.628, 1.308], [2.717, 8.98, 1.151], [1.651, 1.554, 9.877], [10.321, 4.258, 6.742], [6.505, 6.996, 8.184], [8.502, 3.324, 2.155], [1.063, 0.14, 1.618], [6.939, 8.751, 5.876], [1.987, 4.768, 5.986], [10.078, 9.201, 4.573], [9.113, 6.474, 9.266], [10.62, 4.18, 9.449], [5.708, 5.18, 0.065], [2.951, 1.896, 1.631], [9.419, 1.474, 0.14], [10.038, 8.531, 2.01], [5.939, 5.924, 5.638], [7.861, 0.156, 5.023], [6.269, 8.628, 2.837]], "Ti": [[7.271, 7.048, 6.522], [1.241, 3.945, 7.663], [2.352, 2.871, 0.039], [2.569, 3.036, 5.285], [8.885, 3.069, 6.71]], "Zr": [[9.231, 7.488, 0.364], [7.988, 9.104, 4.07], [5.801, 3.822, 6.656], [7.358, 5.388, 9.27], [8.343, 1.988, 3.937], [10.521, 10.627, 5.995], [4.01, 8.962, 2.703], [2.41, 7.171, 0.282], [4.338, 8.85, 8.89]]}}, "structure_relaxed_by_dft": {"cubic_cell_side_angstrom": 10.707, "positions_angstrom": {"Al": [[5.554, 6.988, 0.386], [0.005, 5.922, 9.169]], "Hf": [[4.177, 4.755, 9.385], [0.053, 6.119, 5.984], [6.49, 10.237, 1.104], [5.292, 1.515, 9.236], [1.224, 1.854, 2.711], [3.37, 9.529, 5.746], [9.671, 3.487, 0.374], [9.786, 10.564, 1.374], [6.45, 3.503, 1.393], [8.741, 5.272, 3.16], [2.989, 4.933, 2.509], [1.898, 10.357, 10.473], [3.447, 6.33, 5.905], [5.787, 6.637, 3.658], [4.432, 1.723, 3.263], [0.79, 7.973, 3.499], [6.25, 0.361, 6.343], [8.86, 0.309, 9.145]], "O": [[6.914, 0.322, 8.45], [2.408, 8.677, 9.417], [7.826, 6.943, 4.062], [2.838, 5.039, 0.451], [6.413, 2.117, 3.071], [5.088, 1.872, 7.254], [2.402, 3.877, 9.022], [3.969, 5.577, 4.075], [1.806, 3.727, 3.6], [6.721, 5.159, 2.611], [5.467, 8.798, 0.045], [1.894, 6.731, 2.311], [10.624, 9.944, 10.195], [6.413, 1.393, 0.316], [9.012, 2.126, 8.184], [4.163, 6.842, 9.791], [4.327, 7.982, 4.575], [1.624, 7.296, 5.301], [7.319, 6.952, 0.254], [4.524, 6.928, 1.872], [4.219, 2.861, 10.328], [4.762, 0.012, 2.157], [8.712, 3.906, 4.613], [5.855, 3.745, 8.685], [4.551, 3.613, 2.251], [10.394, 6.238, 3.976], [7.98, 10.529, 2.482], [0.817, 3.234, 1.235], [4.767, 9.983, 7.23], [1.066, 6.058, 7.824], [4.803, 0.184, 4.844], [2.337, 9.34, 3.784], [1.747, 2.418, 6.816], [7.156, 2.341, 5.904], [1.647, 10.249, 6.367], [2.479, 1.421, 4.244], [3.968, 0.062, 9.666], [4.166, 5.049, 7.34], [8.233, 9.638, 0.055], [9.823, 1.8, 5.604], [0.503, 6.97, 10.469], [10.037, 1.222, 3.03], [7.646, 4.635, 7.237], [7.792, 3.834, 10.465], [9.573, 10.077, 7.586], [9.089, 6.98, 6.524], [4.355, 3.072, 5.054], [3.552, 7.917, 7.091], [9.479, 5.587, 1.28], [2.692, 8.951, 1.146], [1.606, 1.543, 9.842], [10.272, 4.277, 6.74], [6.47, 7.007, 8.167], [8.493, 3.303, 2.15], [1.059, 0.122, 1.61], [6.909, 8.714, 5.84], [1.984, 4.752, 5.966], [10.057, 9.149, 4.574], [9.074, 6.462, 9.218], [10.62, 4.193, 9.423], [5.687, 5.161, 0.069], [2.942, 1.846, 1.616], [9.395, 1.478, 0.148], [9.966, 8.502, 2.032], [5.904, 5.923, 5.624], [7.892, 0.141, 5.036], [6.253, 8.6, 2.812]], "Ti": [[7.252, 7.031, 6.515], [1.223, 3.94, 7.656], [2.346, 2.842, 0.044], [2.556, 3.02, 5.283], [8.851, 3.079, 6.689]], "Zr": [[9.2, 7.517, 0.336], [7.984, 9.07, 4.043], [5.764, 3.802, 6.625], [7.328, 5.369, 9.244], [8.317, 1.99, 3.93], [10.467, 10.61, 5.971], [4.001, 8.927, 2.683], [2.401, 7.147, 0.264], [4.343, 8.821, 8.848]]}}, "run_times": ["melt and quench on the learned potential PET-MAD-S 1.6 (with VASP's single points, to correct its pressure), 6 runs (99 to 101 atoms): 4,693 to 10,815 s each on 4 vCPUs (AMD EPYC, Intel Xeon).", "r²SCAN+rVV10 relaxation in VASP, 6 runs (99 to 101 atoms): 492 to 1,684 s each on 16 vCPUs (AMD EPYC, Intel Xeon).", "r²SCAN response to a field in VASP, 4 runs (101 atoms): 1,739 to 2,187 s each on 16 vCPUs (AMD EPYC).", "r²SCAN+rVV10 force constants in VASP, 4 runs (101 atoms): 813 to 1,020 s each on 16 vCPUs (AMD EPYC, Intel Xeon).", "r²SCAN+rVV10 elastic constants in VASP, 6 runs (99 to 101 atoms): 1,218 to 2,927 s each on 16 vCPUs (AMD EPYC, Intel Xeon).", "HSE06 levels in VASP, 4 runs (101 atoms): 277 to 307 s each on 16 vCPUs (AMD EPYC).", "r²SCAN optical spectrum in VASP, 4 runs (101 atoms): 989 to 1,489 s each on 16 vCPUs (AMD EPYC, Intel Xeon)."]}